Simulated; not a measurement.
{"formula": "Sr2In2O5", "space_group": "C2/m", "property": "infrared spectrum", "method": {"name": "r²SCAN, from the harmonic vibrations at Γ and the Born charges", "program": "dft", "known_error": "In our tests of r²SCAN on 200 measured infrared and Raman lines of 41 crystals, half of the frequencies were within 1.6% and nine in ten within 7%, soft ones worst, but no intensity was compared with a measurement."}, "notes": ["By symmetry, the optical modes are 8Ag + 4Bg, seen in Raman spectra alone; and 4Au + 8Bu, seen in infrared spectra alone.", "Only a few kinds of bond are examined in naming a mode's motion, so it may also stretch others.", "The lines are at their harmonic, transverse frequencies. Stability away from Γ wasn't calculated. Intensities are areas, averaged over directions and for a mole of the formula as it's written. A relative one has the largest as 100, and is null where symmetry forbids the line. Brackets give the direction of the field that is absorbed. Only the main shares of the kinetic energy are given.", "The remaining notes are on the crystal's structure and ground state.", "The gap of an oxide of Zn, Cd, In or tetravalent Sn in r²SCAN is often half the real one."], "caution": "The crystal's structure or ground state is in some doubt; see the notes after the results.", "values": {"infrared_active_lines": 12, "strongest_line_cm-1": 261, "its_intensity_km_per_mol": 1496, "total_intensity_km_per_mol": 5873, "highest_polar_longitudinal_frequency_cm-1": 606, "lines": [{"frequency_cm-1": 104, "symmetry": "Ag", "relative_intensity": null, "raman_active": true, "kinetic_energy": "Sr 72%, In 26%"}, {"frequency_cm-1": 105, "symmetry": "Bu (⊥ b)", "relative_intensity": 0, "raman_active": false, "kinetic_energy": "Sr 56%, In 40%"}, {"frequency_cm-1": 132, "symmetry": "Bg", "relative_intensity": null, "raman_active": true, "kinetic_energy": "Sr 89%"}, {"frequency_cm-1": 146, "symmetry": "Au (∥ b)", "relative_intensity": 2, "raman_active": false, "kinetic_energy": "Sr 59%, In 38%"}, {"frequency_cm-1": 154, "symmetry": "Ag", "relative_intensity": null, "raman_active": true, "kinetic_energy": "In 74%, Sr 22%"}, {"frequency_cm-1": 157, "symmetry": "Bg", "relative_intensity": null, "raman_active": true, "kinetic_energy": "In 90%"}, {"frequency_cm-1": 192, "symmetry": "Ag", "relative_intensity": null, "raman_active": true, "kinetic_energy": "In 66%, Sr 31%"}, {"frequency_cm-1": 192, "symmetry": "Bu (⊥ b)", "relative_intensity": 63, "raman_active": false, "kinetic_energy": "O 86%", "motion": "stretches In–O"}, {"frequency_cm-1": 208, "symmetry": "Bu (⊥ b)", "relative_intensity": 4, "raman_active": false, "kinetic_energy": "Sr 49%, In 43%"}, {"frequency_cm-1": 231, "symmetry": "Ag", "relative_intensity": null, "raman_active": true, "kinetic_energy": "Sr 72%, In 19%"}, {"frequency_cm-1": 247, "symmetry": "Bg", "relative_intensity": null, "raman_active": true, "kinetic_energy": "O 95%"}, {"frequency_cm-1": 261, "symmetry": "Bu (⊥ b)", "relative_intensity": 100, "raman_active": false, "kinetic_energy": "O 88%", "motion": "stretches In–O"}, {"frequency_cm-1": 278, "symmetry": "Au (∥ b)", "relative_intensity": 33, "raman_active": false, "kinetic_energy": "O 93%"}, {"frequency_cm-1": 287, "symmetry": "Ag", "relative_intensity": null, "raman_active": true, "kinetic_energy": "O 88%"}, {"frequency_cm-1": 303, "symmetry": "Bu (⊥ b)", "relative_intensity": 31, "raman_active": false, "kinetic_energy": "O 94%"}, {"frequency_cm-1": 312, "symmetry": "Au (∥ b)", "relative_intensity": 48, "raman_active": false, "kinetic_energy": "O 94%"}, {"frequency_cm-1": 347, "symmetry": "Bu (⊥ b)", "relative_intensity": 34, "raman_active": false, "kinetic_energy": "O 91%"}, {"frequency_cm-1": 361, "symmetry": "Ag", "relative_intensity": null, "raman_active": true, "kinetic_energy": "O 98%", "motion": "stretches In–O"}, {"frequency_cm-1": 405, "symmetry": "Bu (⊥ b)", "relative_intensity": 25, "raman_active": false, "kinetic_energy": "O 98%", "motion": "stretches In–O"}, {"frequency_cm-1": 412, "symmetry": "Ag", "relative_intensity": null, "raman_active": true, "kinetic_energy": "O 97%", "motion": "stretches In–O"}, {"frequency_cm-1": 502, "symmetry": "Au (∥ b)", "relative_intensity": 46, "raman_active": false, "kinetic_energy": "O 93%", "motion": "stretches In–O"}, {"frequency_cm-1": 519, "symmetry": "Ag", "relative_intensity": null, "raman_active": true, "kinetic_energy": "O 99%", "motion": "stretches In–O"}, {"frequency_cm-1": 535, "symmetry": "Bu (⊥ b)", "relative_intensity": 5, "raman_active": false, "kinetic_energy": "O 99%", "motion": "stretches In–O"}, {"frequency_cm-1": 577, "symmetry": "Bg", "relative_intensity": null, "raman_active": true, "kinetic_energy": "O 96%", "motion": "stretches In–O"}]}, "structure": {"cell": {"a": 11.621, "b": 4.124, "c": 6.694, "beta": 123.84}, "sites": [["Sr", "4i", 0.3756, 0, 0.7252], ["In", "4i", 0.1117, 0, 0.8079], ["O", "2a", 0, 0, 0], ["O", "4i", 0.122, 0, 0.4998], ["O", "4i", 0.3497, 0, 0.0836]], "relaxed_in": "r²SCAN", "starting_structure": "a calculated one from the Alexandria database"}, "ground_state": {"method": "r²SCAN", "program": "dft", "energy_above_hull_meV_per_atom": 87, "magnetic_order": "none"}, "notes_on_the_results": {"notes": ["The Born charges, as means over directions and each element's atoms, are 2.42 for Sr, 3.29 for In and −2.29 for O. A line's dipole needn't follow from the mean Born charges, since their principal values run from −2.95 to −1.77 for O.", "The remaining notes are on the crystal's structure and ground state.", "Another structure of this formula, a measured one (COD 2002271) in space group Ima2, lies 41 meV per atom below the crystal."]}, "run_times": {"this_property": ["r²SCAN DFPT Γ-point phonons, permittivity and Born charges with their ground state (9 atoms, 120 k-points, further k-points of its own for the field's response): 32 s on 16 vCPUs (AMD EPYC)."]}}